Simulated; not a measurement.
{"formula": "AgPdTe", "space_group": "F-43m", "property": "relaxed structure and formation energy", "method": {"name": "r²SCAN", "program": "dft", "known_error": "On compounds other than oxides and halides in our tests, it missed measured formation enthalpies by 0.06 eV per atom and volumes by 1.6% on average. Its competing phases and elements may have used any of our builds. Put on one zero, their energies agreed within 0.13 meV per atom in nine of ten, but about one magnetic run in fifty ended in another state."}, "notes": ["A learned potential took the relaxation's first steps, and DFT finished it. No distortion of lower symmetry was looked for, except any that an order of spins or orbitals brings, so the crystal may be unstable against one.", "The values with spin–orbit coupling rest on a further run, with no atom moved. All the others leave it out.", "The hull is built from a list of measured and predicted phases of these elements, in the same method. Most of those were relaxed by a learned potential and then loosely by DFT, which in a few left the potential's cell as it was.", "In our tests the cohesive energies of 22 transition metals missed by 0.4 eV per atom on average, and a compound carries its elements' errors in proportion.", "The states at the Fermi level are averaged over about 0.1 eV.", "The formation energy is relative to fcc Ag, fcc Pd (ferromagnetic in r²SCAN, unlike the real metal; the moments lower that metal by about 10 meV per Pd atom) and trigonal Te.", "Our list of phases has no other structure of this formula, so none was compared."], "structure": {"cell": {"a": 6.37}, "sites": [["Ag", "4a", 0, 0, 0], ["Pd", "4c", 0.25, 0.25, 0.25], ["Te", "4b", 0.5, 0.5, 0.5]], "relaxed_in": "r²SCAN", "before_relaxation": {"source": "a calculated one from the Alexandria database", "space_group": "F-43m", "cell": {"a": 6.42}, "sites": [["Ag", "4a", 0, 0, 0], ["Pd", "4c", 0.25, 0.25, 0.25], ["Te", "4b", 0.5, 0.5, 0.5]]}}, "values": {"formation_energy_eV_per_atom": -0.186, "energy_above_hull_meV_per_atom": 69, "cohesive_energy_eV_per_atom": 3.27, "band_gap_eV": 0.0, "states_at_fermi_level_per_eV_per_atom": 0.47, "unenhanced_sommerfeld_coefficient_mJ_per_K2_per_mol_of_atoms": 1.11, "density_g_per_cm3": 8.79, "volume_Å3_per_atom": 21.54, "magnetic_order": "none", "formation_energy_with_spin_orbit_eV_per_atom": -0.178, "band_gap_with_spin_orbit_eV": 0.0, "states_at_fermi_level_with_spin_orbit_per_eV_per_atom": 0.48, "dimensions_of_bonding": 3, "is_polar": false, "nearest_neighbours_Å": {"Ag–Pd": 2.76, "Pd–Te": 2.76}, "neighbours": {"Ag": "4 Pd at 2.76 Å and 6 Te at 3.18 Å", "Pd": "4 Te at 2.76 Å and 4 Ag at 2.76 Å [PdTe₄ tetrahedron]", "Te": "4 Pd at 2.76 Å and 6 Ag at 3.18 Å"}, "lowest_mixture_of_other_formulas": [{"formula": "Pd3Te2", "space_group": "R32", "share_of_atoms": 0.556, "formation_energy_eV_per_atom": -0.398, "structure_is_from": "OQMD"}, {"formula": "Ag2Te", "space_group": "P2_1/c", "share_of_atoms": 0.333, "formation_energy_eV_per_atom": -0.103, "structure_is_from": "our own calculations"}, {"formula": "Ag", "share_of_atoms": 0.111}], "energy_above_that_mixture_meV_per_atom": 69}, "notes_on_the_results": {"notes": ["Through its 6 Te, Ag shares faces with 4 Pd, edges with 12 Ag, and corners with 6 Ag (Ag–Te–Ag 180°) and 12 Pd. Through its 4 Te, Pd shares faces with 4 Ag, and corners with 12 Ag and 12 Pd (Pd–Te–Pd 109°).", "No lower state came from starting with parallel or opposed spins."]}, "run_times": {"relaxation_and_ground_state": ["The learned potential PET-MAD, first guess at the structure, which DFT may not use (3 atoms): 13 s on 4 vCPUs (AMD EPYC).", "r²SCAN single point, 7 runs: from 3 s (3 atoms, 8×8×8 k-mesh, light settings) to 10 s (6 atoms, 256 k-points, spin-polarised, light settings) on 4 vCPUs (AMD EPYC), summing to 38 s.", "r²SCAN relaxation, 2 runs (3 atoms, 4 steps): 7 s (8×8×8 k-mesh) and 10 s (15×15×15 k-mesh) on 4 vCPUs (AMD EPYC).", "r²SCAN single point with band energies (3 atoms, 9×9×9 k-mesh, bands at 132 k-points): 6 s on 4 vCPUs (AMD EPYC).", "r²SCAN single point with density of states (3 atoms, 13×13×13 k-mesh): 7 s on 4 vCPUs (AMD EPYC).", "r²SCAN+SOC single point with density of states (3 atoms, 13×13×13 k-mesh): 11 s on 16 vCPUs (Intel Xeon).", "Together these used 8.3 vCPU-minutes."]}}